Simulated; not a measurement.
{"formula": "Li2Ba2SbAs", "space_group": "P-6m2", "property": "point defect", "of": {"defect": "C on As's site"}, "method": {"name": "DD-RSH-CAM supercell at one k-point, with the atoms held where r²SCAN+rVV10 left them after a search in PBEsol, and corrected for its size", "program": "Our DFT code for the hybrid's energies, with VASP 6.6.1 for the search and the defect's orbitals, our DFT code for the band gap and the permittivities, and pydefect 0.10.1 for the correction", "known_error": "Four deep acceptors' levels were 0.4 to 1.2 eV deeper than measured. Those checks against measurement, and any on this hybrid's levels in the notes, took its energies from VASP, and weren't repeated with our DFT code's, which are used here."}, "notes": ["Charges from +3 to −1 were calculated, in a supercell of 48 atoms whose images lie 9.5 Å apart. There, at one mean-value k-point, away from Γ, VASP relaxed 19 defect structures with PBEsol, and then, with r²SCAN+rVV10, the best at each charge that the defect held. A relaxation stops, often at its first step in the second functional, once it is predicted to gain under 4 meV more in the first or 8 meV in the second, and that gain is counted. One that runs out of steps may have up to 50 meV left. The size correction (after Kumagai and Oba) uses a static permittivity of 17 to 29 by axis.", "The remaining notes are on the crystal's structure and ground state.", "Without spin–orbit coupling, a narrow gap in r²SCAN+rVV10 of a compound of Sb, Te, Hg or Tl can be too wide as well as too narrow.", "With spin–orbit coupling a gap in r²SCAN+rVV10 is usually too narrow, so it needn't be nearer the real one than the gap without."], "caution": "Some of these results are doubtful; see the notes after them.", "values": {"host_band_gap_eV": 1.44, "stable_charges": [2, 0, -1], "further_charges_may_be_stable": true, "transition_levels": [{"charges": "+2/0", "above_valence_band_eV": 0.48, "below_conduction_band_eV": 0.96}, {"charges": "0/-1", "above_valence_band_eV": 0.99, "below_conduction_band_eV": 0.46}]}, "structure": {"cell": {"a": 4.76, "c": 8.955}, "sites": [["Li", "1a", 0, 0, 0], ["Li", "1d", "1/3", "2/3", 0.5], ["Ba", "2i", "2/3", "1/3", 0.2402], ["Sb", "1b", 0, 0, 0.5], ["As", "1c", "1/3", "2/3", 0]], "relaxed_in": "r²SCAN+rVV10", "starting_structure": "a calculated one from the Open Quantum Materials Database"}, "ground_state": {"method": "r²SCAN+rVV10", "program": "our DFT code", "energy_above_hull_meV_per_atom": 14, "magnetic_order": "none"}, "notes_on_the_results": {"notes": ["VASP then ran DD-RSH-CAM on six of the defect's structures and on the perfect cell, with the atoms held. Those are the states that were stable in r²SCAN or might become so, and the hybrid hasn't tested any other charge. The valence-band top is the perfect cell's highest level, moved by r²SCAN's step from its k-point to the true top, and the gap of 1.4 eV is DD-RSH-CAM's by our DFT code. These values leave out spin–orbit coupling, which narrows the ground state's gap by 0.16 eV. DD-RSH-CAM's share of exact exchange falls from 100% at short range to 12% at long range, which is the inverse of the crystal's electronic permittivity, and is half way between at 0.4 Å. Our DFT code then ran each of VASP's DD-RSH-CAM supercells again, with its own PAW files, starting from VASP's spins, and sought no other spin. The hybrid's energies and forces, the potentials for its size corrections and the perfect cell's levels are all our DFT code's. VASP's runs give only the shapes and heights of the defect's orbitals, which decide whether a state counts, and the atoms' shares of the spin.", "As the Fermi level rises through the gap, the defect's charge goes from +2 to 0, then −1. (+2/0) lies 0.48 eV above the valence-band top and 0.96 eV below the conduction-band bottom. It takes more than one electron at once, but there the charge +1 lies 0.02 eV higher, so near that a negative U isn't shown. (0/−1) lies 0.99 eV above the valence-band top and 0.46 eV below the conduction-band bottom.", "Counting from the valence-band top, the study from r²SCAN+rVV10's energies, in HSE06's gap of 1.3 eV, has (+2/0) at 0.18 eV; (0/−1) at 0.83 eV. That puts (+2/0) 1.16 eV and (0/−1) 0.51 eV below HSE06's conduction-band bottom.", "At a charge of −1, it has 3 Li at 2.34 to 2.39 Å and 4 Ba at 2.99 to 3.57 Å, where As had 3 Li at 2.75 Å and 6 Ba at 3.49 Å (of which 2 Ba are now 3.77 to 3.82 Å away), and lies 0.4 Å off the site. At a charge of 0, with one unpaired electron and 83% of the atoms' spin on one C, it has 3 Li at 2.50 to 2.71 Å and 6 Ba at 3.08 to 3.59 Å, where As had 3 Li at 2.75 Å and 6 Ba at 3.49 Å. At a charge of +2, with one unpaired electron and 67% of the atoms' spin on one C, it has 1 As at 1.84 Å, 1 Li at 1.91 Å and 2 Ba at 3.20 to 3.26 Å, where As had 3 Li at 2.75 Å and 6 Ba at 3.49 Å (of which 2 Li are now 3.55 to 4.53 Å away and 4 Ba are now 4.77 to 4.91 Å away), and lies 3.7 Å off the site.", "At a charge of +2 it has moved so far that it is really an interstitial beside a vacancy. Only the nearest neighbours are listed, so longer bonds may be left out."]}, "run_times": {"this_property": ["Our DFT code, r²SCAN DFPT permittivity and Born charges with their ground state (6 atoms, 196 k-points, further k-points of its own for the field's response): 29 s on 16 vCPUs (Intel Xeon).", "Our DFT code, RPA@r²SCAN dielectric matrix at one q-point with its ground state (6 atoms, 4 k-points, 733 empty bands, 150 eV screening cutoff): 8 s on 16 vCPUs (AMD EPYC).", "Our DFT code, DD-RSH-CAM single point (6 atoms, 108 k-points): 31 s on 16 vCPUs (Intel Xeon).", "Our DFT code, DD-RSH-CAM's screened stand-in single point with band energies (6 atoms, 108 k-points, bands at 1 k-point): 42 s on 16 vCPUs (Intel Xeon).", "Our DFT code, r²SCAN single point, 2 runs (6 atoms): 8 s (75 k-points) and 16 s (320 k-points) on 4 vCPUs (Intel Xeon).", "Our DFT code, r²SCAN single point with band energies, 3 runs (6 atoms): from 9 s (75 k-points, bands at 18 k-points) to 17 s (75 k-points, bands at 56 k-points) on 4 vCPUs (Intel Xeon), summing to 39 s.", "Our DFT code, HSE06 single point with band energies (6 atoms, 108 k-points, bands at 1 k-point): 53 s on 16 vCPUs (Intel Xeon).", "Our DFT code, r²SCAN DFPT Γ-point phonons, permittivity and Born charges with their ground state (6 atoms, 196 k-points, further k-points of its own for the field's response): 49 s on 16 vCPUs (Intel Xeon).", "pydefect, finite-size charge corrections, 35 runs: 2 to 4 s each on 4 vCPUs, summing to 91 s.", "Our DFT code, DD-RSH-CAM single point of a supercell, 7 runs (48 atoms, 1 k-point): from 83 s to 15 min (spin-polarised) on 4 vCPUs (Intel Xeon), summing to 45 min.", "Its runs, timed or not, include those on the perfect crystal, and the semilocal search for the defect's structures."]}}